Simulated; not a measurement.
{"material": "amorphous Zn₇₉Si₂₁ oxide", "nominal_atomic_percent": {"O": 54.75, "Si": 9.5, "Zn": 35.75}, "how_its_cells_were_made": "The learned potential PET-MAD-S 1.6 cooled 6 melts of about 100 atoms (starting temperature 3500 to 4100 K) at 77 to 90 K/ps, with its pressure corrected to DFT's, to 45% of their starting temperature, and then to 300 K in a few ps. VASP, in r²SCAN+rVV10 without spin, then relaxed each glass's atoms and volume at 0 K. Springs kept the hot anions from pairing. So fast a quench leaves more disorder than a real glass has, and the composition may really crystallise or unmix.", "cell": "Number 4 of 6. One cell's values scatter about the glass's.", "atoms_in_the_cell": {"O": 56, "Si": 10, "Zn": 36}, "structure": {"method": "A learned potential's quench, last relaxed in r²SCAN+rVV10 by our DFT code.", "cubic_cell_side_angstrom": 10.727, "positions_angstrom": {"O": [[7.77, 6.94, 8.23], [0.01, 1.48, 0.18], [1.61, 2.82, 9.38], [1.83, 8.8, 7.59], [0.92, 9.81, 1.71], [3.75, 4.16, 3.37], [0.94, 0.22, 8.79], [0.41, 2.14, 5.66], [5.35, 1.55, 2.85], [5.8, 7.32, 10.02], [2.59, 6.58, 9.31], [4.72, 9.43, 8.18], [3.3, 6.18, 5.86], [7.61, 1.52, 4.19], [10.05, 2.3, 8.41], [6.24, 6.48, 2.51], [2.57, 0.8, 6.54], [6.57, 3.87, 3.47], [3.44, 8.73, 5.14], [3.39, 6.9, 3.31], [0.18, 8.54, 9.63], [7.49, 0.44, 6.61], [9.73, 7.75, 6.87], [4.03, 9.52, 2.3], [0.53, 10.3, 5.15], [10.06, 3.7, 1.52], [1.66, 7.2, 1.11], [8.55, 10.36, 0.61], [9.45, 3.91, 4.22], [5.19, 3.95, 0.43], [7.45, 9.34, 9.18], [5.2, 10.65, 5.37], [6.71, 9.19, 3.01], [7.77, 4.5, 10.08], [2.77, 9.44, 10.01], [0.71, 5.3, 3.1], [5.04, 5.23, 8.2], [2.36, 1.04, 3.95], [7.5, 1.33, 9.53], [7.96, 6.08, 5.64], [5.86, 10.53, 0.12], [4.36, 1.87, 9.13], [8.31, 7.43, 0.12], [1.19, 7.49, 4.67], [7.5, 2.22, 1.58], [2.56, 2.18, 1.3], [5.01, 3.03, 6.1], [2.57, 3.85, 6.89], [2.35, 4.81, 0.53], [7.91, 3.47, 7.1], [0.1, 5.8, 10.16], [9.64, 8.39, 2.56], [10.24, 1.08, 2.94], [10.31, 5.0, 7.52], [8.91, 5.76, 2.46], [7.2, 8.52, 6.11]], "Si": [[7.32, 7.74, 9.6], [0.48, 1.65, 9.38], [7.38, 10.62, 10.26], [1.41, 9.42, 9.03], [6.79, 2.33, 3.04], [10.01, 4.61, 2.86], [1.65, 6.14, 10.6], [8.16, 7.36, 6.65], [1.46, 0.92, 5.36], [2.81, 7.29, 4.79]], "Zn": [[10.45, 6.83, 8.48], [3.61, 2.28, 7.42], [2.55, 8.95, 1.25], [4.08, 7.91, 9.22], [3.49, 9.79, 6.74], [6.16, 1.59, 5.71], [3.67, 4.29, 5.28], [4.31, 0.05, 9.6], [5.7, 10.53, 2.01], [9.17, 4.59, 6.0], [1.27, 0.93, 1.93], [5.03, 7.92, 2.9], [3.18, 5.5, 7.73], [7.41, 5.61, 3.84], [1.01, 3.34, 0.64], [10.1, 9.09, 0.63], [5.83, 5.32, 9.92], [7.82, 7.82, 2.11], [0.76, 3.43, 7.22], [3.53, 2.98, 10.48], [9.04, 5.51, 0.46], [3.8, 10.35, 4.07], [2.54, 5.35, 2.45], [6.76, 2.83, 10.61], [5.3, 4.76, 2.22], [6.15, 4.16, 7.19], [10.47, 9.93, 3.37], [9.22, 1.45, 1.35], [0.54, 8.63, 6.11], [0.41, 7.24, 2.87], [8.38, 1.6, 7.74], [9.0, 4.12, 8.68], [9.54, 1.96, 4.49], [6.96, 9.94, 4.75], [6.38, 9.82, 7.35], [3.56, 2.32, 2.95]]}}, "density": {"method": "The volume that VASP's r²SCAN+rVV10 gave after the learned potential's quench.", "known_error": "It was 4% from the measured density (root mean square) in 45 oxide glasses and dense films.", "g_per_cm3": 4.75}, "thermal_conductivity": {"method": "Calculated by the harmonic theory of Allen and Feldman, in r²SCAN+rVV10 without spin, by our plane-wave PAW DFT code. That relaxed the cell's atoms again at its volume, to 0.003 eV/Å, and found its force constants by perturbation theory, at 500 eV and Γ. They were interpolated to 4×4×4 wavevectors, with the long-ranged forces of the Born charges. A mode's diffusivity sums its couplings to the others by the heat flux, and we gave that sum's delta function a Gaussian's standard deviation of 1.1 meV, which is four spacings of the lower half of the modes. The modes have Bose–Einstein statistics, and the structure is frozen at every temperature. Anharmonicity, the long free paths of sound waves, any electrons' heat and a film's interfaces are left out.", "known_error": "It usually reads low, and it failed its check on films. For about 55 bulk oxide glasses at room temperature, it gave a median 0.8 of the measured value, and 0.65 to 1.1 for eight in ten. About a quarter of those were measured as diffusivities, which we multiplied by our own heat capacities. For 19 oxide and nitride films the median was 0.8 too, but that range was 0.5 to 1.6, and it predicted the changes between one laboratory's films no better than assuming none. In–Zn and In–Ga–Zn oxides read 0.45 to 0.75, and no oxide of Hf or Zr could be checked. Other temperatures are nearly unchecked, and the cold values can be much lower still, as Si₃N₄'s was at 100 K.", "at_300_k_w_per_m_k": 0.722, "along_x_y_and_z_at_300_k_w_per_m_k": [0.699, 0.777, 0.691], "by_temperature_w_per_m_k": {"100 K": 0.452, "150 K": 0.567, "200 K": 0.639, "250 K": 0.688, "300 K": 0.722, "400 K": 0.766, "500 K": 0.791, "600 K": 0.806}}, "dielectric_response": {"method": "Perturbation theory in r²SCAN+rVV10 by our DFT code, on a shifted 2×2×2 mesh, with the ions' part from the harmonic modes at Γ. One soft mode can dominate that part in a cell.", "known_error": "These weren't themselves checked against measurements. In 356 oxide cells both constants were a median 2% above those of a method in VASP, whose static constant erred by about 25% against measured oxides. That one was 1.6 to 1.8 times too high for five of nine films with much La or Zr, and only 0.4 to 0.6 of the four highest measured constants, those of Nb₂O₅, SrTa₂O₆, LaLuO₃ and a bismuth borate.", "electronic_dielectric_constant": 3.45, "static_dielectric_constant": 10.7, "mean_born_charges_e": {"O": -1.91, "Si": 3.19, "Zn": 2.08}}, "run_times": ["r²SCAN+rVV10 relaxation, perturbation theory with a field and Allen–Feldman sums in our DFT code (102 atoms): 552 s on 16 vCPUs (AMD EPYC)."]}